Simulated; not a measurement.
{"formula": "LiAsF6", "space_group": "R-3", "property": "point defect", "of": {"defect": "S on F's site"}, "method": {"name": "HSE06 supercell at one k-point, with the atoms held where r²SCAN left them after a search in PBEsol, and corrected for its size", "program": "VASP 6.6.1, with our DFT code for the band gap and the permittivities, and pydefect 0.10.1 for the correction"}, "notes": ["Charges from +3 to −1 were calculated, in a supercell of 64 atoms whose images lie 9.9 Å apart. There, at one mean-value k-point, away from Γ, VASP relaxed 15 defect structures with PBEsol, and then, with r²SCAN, the best at each charge that the defect held. A relaxation stops, often at its first step in the second functional, once it is predicted to gain under 4 meV more in the first or 8 meV in the second, and that gain is counted. One that runs out of steps may have up to 50 meV left. The size correction (after Kumagai and Oba) uses a static permittivity of 4.9 to 5.4 by axis.", "The remaining notes are on the crystal's structure and ground state.", "The gap of a halide in r²SCAN is typically 25 to 35% too narrow, by our tests."], "caution": "Some of these results are doubtful; see the notes after them.", "structure": {"cell": {"a": 4.943, "c": 13.069}, "sites": [["Li", "3a", 0, 0, 0], ["As", "3b", 0, 0, 0.5], ["F", "18f", 0.0289, 0.4009, 0.2435]], "relaxed_in": "r²SCAN", "starting_structure": "a calculated one from the Materials Project"}, "values": {"host_band_gap_eV": 8.38, "stable_charges": [3, 2, 1, 0, -1], "further_charges_may_be_stable": true, "transition_levels": [{"charges": "+3/+2", "above_valence_band_eV": 2.75, "below_conduction_band_eV": 5.63}, {"charges": "+2/+1", "above_valence_band_eV": 2.75, "below_conduction_band_eV": 5.63}, {"charges": "+1/0", "above_valence_band_eV": 3.94, "below_conduction_band_eV": 4.44}, {"charges": "0/-1", "above_valence_band_eV": 6.03, "below_conduction_band_eV": 2.34}]}, "ground_state": {"method": "r²SCAN", "program": "our DFT code", "energy_above_hull_meV_per_atom": 0, "magnetic_order": "none"}, "repeats": [{"of": "the study of a defect in HSE06", "report": ["Our DFT code repeated one HSE06 run for each charge that counts, on the structure that was picked from VASP's runs, with its own PAW files. Counting from the valence-band top, it has (+3/+1) at 2.82 eV; (+1/0) at 3.95 eV; (0/−1) at 6.05 eV, where VASP has (+3/+2) at 2.75 eV; (+2/+1) at 2.75 eV; (+1/0) at 3.94 eV; (0/−1) at 6.03 eV. VASP's values are in brackets. The gap, the step from the supercell's k-point to the true valence-band top and the permittivity weren't repeated. Our DFT code's orbitals weren't examined, so VASP's runs decide which states count."], "run_times": {"this_calculation": ["Our DFT code, HSE06 single point, 6 runs (64 atoms, 1 k-point): from 20 s (charged cell) to 2.6 min (spin-polarised, charged cell) on 16 vCPUs (Intel Xeon), summing to 7.3 min.", "pydefect, finite-size charge corrections, 4 runs: 2 s each on 4 vCPUs (AMD EPYC), summing to 8 s.", "Our DFT code, r²SCAN single point with band energies (8 atoms, 6×6×6 k-mesh, bands at 26 k-points): 11 s on 4 vCPUs (Intel Xeon).", "Together these used 2.0 vCPU-hours."]}}], "notes_on_the_results": {"notes": ["VASP then ran HSE06 on five of the defect's structures and on the perfect cell, with the atoms held. Those are the states that were stable in r²SCAN or might become so, and the hybrid hasn't tested any other charge. The valence-band top is the perfect cell's highest level, moved by r²SCAN's step from its k-point to the true top, and the gap of 8.4 eV is HSE06's by our DFT code.", "As the Fermi level rises through the gap, the defect's charge goes from +3 to +2, then +1, then 0, then −1. (+3/+2) lies 2.75 eV above the valence-band top and 5.63 eV below the conduction-band bottom. (+2/+1) lies 2.75 eV above the valence-band top and 5.63 eV below the conduction-band bottom. (+1/0) lies 3.94 eV above the valence-band top and 4.44 eV below the conduction-band bottom. (0/−1) lies 6.03 eV above the valence-band top and 2.34 eV below the conduction-band bottom.", "Counting from the valence-band top, the study from r²SCAN's energies, in the same gap, has (+3/+2) at 2.51 eV; (+2/+1) at 2.86 eV; (+1/0) at 3.69 eV; (0/−1) at 6.07 eV.", "At a charge of −1, it has 1 As at 2.09 Å and 1 Li at 2.33 Å, where F had 1 As at 1.74 Å and 1 Li at 2.02 Å, and lies 0.5 Å off the site. At a charge of 0, with one unpaired electron and 86% of the atoms' spin on one S, it has 1 As at 2.19 Å and 1 Li at 2.40 Å, where F had 1 As at 1.74 Å and 1 Li at 2.02 Å, and lies 0.5 Å off the site. At a charge of +1, it has 1 F at 1.67 Å, where F had 1 As at 1.74 Å and 1 Li at 2.02 Å (of which 1 Li is now 2.82 Å away and 1 As is now 2.18 Å away), and lies 0.8 Å off the site. At a charge of +2, with one unpaired electron and 79% of the atoms' spin on one S, it has 1 F at 1.60 Å, where F had 1 As at 1.74 Å and 1 Li at 2.02 Å (of which 1 Li is now 2.87 Å away and 1 As is now 2.40 Å away), and lies 0.8 Å off the site, and one F atom has moved 1.0 Å towards the defect's site. At a charge of +3, it has 2 F at 1.58 Å, where F had 1 As at 1.74 Å and 1 Li at 2.02 Å (of which 1 Li is now 3.07 Å away and 1 As is now 2.47 Å away), and lies 1.1 Å off the site, and 2 F atoms have moved 0.8 to 0.9 Å towards the defect's site.", "At a charge of +3, HSE06 leaves a force of 0.9 eV/Å, net of any in the perfect cell, on an atom, so that state might gain up to some tenths of an eV by relaxing.", "At a charge of +3 at least one starting structure didn't settle, or rearranged the whole cell, and is left out.", "No charge more positive than +3 was calculated, though it may reach one, so a level may be missing. Only the nearest neighbours are listed, so longer bonds may be left out.", "The charge +2 is stable by only 0.01 eV, which is within this method's error, so it may not be stable at all. HSE06 often makes so wide a gap too narrow, by a few tenths of an eV or, in the widest, by over 2 eV, so levels may lie further from one edge or both than is given, and one just inside the true gap may be missed."], "on_the_method": {"known_error": "Only two deep acceptors' levels were checked, which were 0.06 and 0.13 eV deeper than measured."}}, "run_times": {"this_property": ["Our DFT code, r²SCAN single point (8 atoms, 100 k-points): 5 s on 4 vCPUs (Intel Xeon).", "Our DFT code, HSE06 single point with band energies (8 atoms, 4×4×4 k-mesh, bands at 2 k-points): 12 s on 16 vCPUs (Intel Xeon).", "Our DFT code, r²SCAN single point with band energies (8 atoms, 6×6×6 k-mesh, bands at 4 k-points): 7 s on 4 vCPUs (Intel Xeon).", "Our DFT code, r²SCAN DFPT Γ-point phonons, permittivity and Born charges with their ground state (8 atoms, 100 k-points, further k-points of its own for the field's response): 9 s on 16 vCPUs (AMD EPYC).", "pydefect, finite-size charge corrections, 20 runs: 2 to 3 s each on 4 vCPUs (AMD EPYC), summing to 57 s.", "Its runs, timed or not, include those on the perfect crystal, and the semilocal search for the defect's structures."]}}